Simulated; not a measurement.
{"formula": "Rb2Pb3Br8", "space_group": "C2/m", "property": "Bader charges", "method": {"name": "r²SCAN+rVV10, with Bader's analysis of the density", "program": "our DFT code", "known_error": "In our tests on over 100 crystals, our DFT code's and VASP's mean charges of an element differed by 0.01 e in the median, and by about 0.3 e at most, in perchlorates, where our DFT code's match a calculation with all the electrons."}, "notes": ["A Bader charge is not an oxidation state: in a salt it's usually smaller, and in an alloy it also counts how the atoms share the space.", "Our own script averages the atoms' charges, and gives any maximum of the density on a bond between two like atoms of a non-metal or metalloid to those atoms.", "The values leave out spin–orbit coupling.", "The remaining notes are on the crystal's structure and ground state.", "Without spin–orbit coupling, the gap in r²SCAN+rVV10 of a halide of Tl or Pb is typically about 10% too narrow.", "With spin–orbit coupling a gap in r²SCAN+rVV10 is usually too narrow, so it needn't be nearer the real one than the gap without."], "values": {"mean_charges_e": {"Rb": 0.86, "Pb": 1.2, "Br": -0.67}, "mean_basin_volumes_Å3": {"Rb": 29.0, "Pb": 25.5, "Br": 43.1}}, "structure": {"cell": {"a": 16.451, "b": 8.817, "c": 7.657, "beta": 108.3}, "sites": [["Rb", "4i", 0.2642, 0, 0.8314], ["Pb", "2a", 0, 0, 0], ["Pb", "4h", 0, 0.259, 0.5], ["Br", "4i", 0.1108, 0, 0.403], ["Br", "4i", 0.3827, 0, 0.542], ["Br", "8j", 0.1095, 0.236, 0.898]], "relaxed_in": "r²SCAN+rVV10", "starting_structure": "a calculated one from the Open Quantum Materials Database"}, "ground_state": {"method": "r²SCAN+rVV10", "program": "our DFT code", "energy_above_hull_meV_per_atom": 57, "magnetic_order": "none"}, "notes_on_the_results": {"notes": ["The basins leave out 9% of the cell, where the density is under 0.001 electrons per bohr³."]}, "run_times": {"this_property": ["Our DFT code, r²SCAN+rVV10 single point with Bader charges (13 atoms, 80 k-points): 25 s on 16 vCPUs (Intel Xeon)."]}}